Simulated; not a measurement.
{"material": "amorphous SiO₂/largely crystalline HfO₂ with an oxide layer of 75% Ce and 25% Al", "family": "dipole layers between amorphous silica and largely crystalline hafnia", "design": {"dopant": "Al", "codopant": "Ce", "share": 75}, "added_cations_1e14_per_cm2": {"Al": 1.81, "Ce": 5.44}, "method": "Learned potentials made this structure. NEP89 quenched the two films, and PET-MAD relaxed them, and then, with every mass set to 25 u, melted the middle of the stack at 5000 K, held it at 3200 K for 4.5 ps, cooled it to 1400 K in 9 ps and then to 100 K, and relaxed it. r²SCAN at 500 eV (PAW, Γ point, dipole correction) then relaxed it for up to 12 steps, towards 0.12 eV/Å. Atoms tagged 0 stayed where the potentials put them, and those tagged 2 moved as one body. The undoped stacks' and crystalline oxides' values were calculated beforehand in the DFT code, with the same PAW files. A threshold shift is the vacuum step of a blank, which is the same stack with a layer of HfO₂, less this stack's.", "check_against_measurements": "This method missed its check: for six elements, differences between mean shifts were 0.32 V off, where 0.25 was allowed and predicting no change gives 0.44. That supports a large change's direction, and not its size. The other quantities are unchecked. Measured with Al alone, in other stacks: +40 mV for each 10¹⁴/cm² (Suarez-Segovia et al., IEEE Electron Device Letters), and +0.12 V for 0.56 nm of its oxide (Zheng et al., IEEE Transactions on Electron Devices, 2022). No measured shift was compared for Ce.", "limits": "There is no silicon channel, gate metal or fixed charge, and the layer was put at the interface by hand. The potentials have no explicit long-range electrostatics. PET-MAD's energies favour large dipoles more than r²SCAN's do, so it probably exaggerates differences between layers. The slab's free faces can set its gap. The melt's height is fixed by an assumed volume for each oxide, which the added thickness mostly repeats.", "note": "This is one small glass. Its step scatters from glass to glass by 0.6 to 1.2 V, depending on the layer, so only the mean of many is a prediction. A state's shares are as the DFT code divides it among the atoms, and another division would give other shares.", "zero_of_the_shifts": "The blank only adds HfO₂ to HfO₂, which should shift nothing, yet its vacuum step lies 0.26 ± 0.05 V from that of the stack with no layer, for an unknown cause. So the zero of these shifts is unsure by about that much, and those from the blank were mostly more negative than the measured ones.", "threshold_shift_of_all_cells_V": {"mean": -0.369, "standard_error": 0.062, "cells": 121, "mean_from_the_stack_with_no_layer": -0.102}, "r2SCAN": {"vacuum_step_hafnia_less_silica_eV": -1.667, "slab_gap_eV": 1.816, "highest_filled_state_shares": {"O": 0.92, "Si": 0.01, "Hf": 0.02, "Ce": 0.05, "Al": 0.01}, "lowest_empty_state_shares": {"O": 0.04, "Si": 0.0, "Hf": 0.0, "Ce": 0.96, "Al": 0.0}, "threshold_shift_V": 0.316, "largest_force_left_eV_per_angstrom": 0.1, "dopants": {"Al": {"effective_coordination_number": 3.96, "oxygen_bond_angstrom": 1.741, "share_of_its_oxygens_on_Si": 0.25, "share_of_its_oxygens_on_Hf": 0.62}, "Ce": {"effective_coordination_number": 4.83, "oxygen_bond_angstrom": 2.201, "share_of_its_oxygens_on_Si": 0.36, "share_of_its_oxygens_on_Hf": 0.56}}, "Si_O_Si_bridges": 42, "oxygens_on_one_Si": 12, "O_O_bonds": 0}, "structure_from_the_learned_potentials": {"cell_angstrom": [10.5, 10.5, 29.0], "elements": "O O O O Si O O Si O Si O Si O O O O O Si Si O O Si Si Si O Si O O O Si O O O Si Si O O O Si O Si O O Si O Si O O Si O O O O O Si O O O O O O Si O Si Si O O O Si O O Si O O Hf O O O O O Hf O Hf Hf O O O Hf Hf O Hf Hf O O Hf Hf O O O O O O O O O Hf O O Hf Hf O O O O O O O Hf O O O Hf Hf Hf O Hf Hf O O O Hf O O O Hf O O O Hf O Hf O Hf O O O Ce O Ce Ce O Al O O Al O Ce O Ce O O Ce O O O O O", "tags": "11101010110011101010101001111111010100000111000000000001100111001111000111221212221211212222211111112212122121221211212111211122221221122111212211111111111111111111111", "positions_angstrom": [[3.16, 5.101, 11.845], [7.575, 8.155, 9.833], [10.449, 4.135, 9.631], [5.884, 2.443, 5.576], [10.024, 2.745, 10.346], [0.564, 1.267, 5.491], [0.144, 6.015, 16.353], [8.22, 1.629, 8.376], [8.865, 6.059, 9.402], [4.063, 5.092, 10.499], [4.979, 0.571, 7.342], [3.121, 4.092, 7.759], [6.716, 9.839, 11.776], [9.242, 8.761, 11.716], [5.507, 8.702, 17.943], [8.508, 2.124, 5.337], [10.466, 0.381, 12.206], [9.2, 8.319, 5.953], [1.398, 8.164, 9.091], [8.0, 7.351, 5.347], [5.693, 1.191, 9.713], [5.835, 0.018, 8.595], [7.676, 8.538, 11.433], [1.862, 1.843, 8.853], [3.276, 1.653, 5.707], [4.338, 7.753, 9.173], [8.592, 2.127, 9.867], [3.19, 4.9, 9.144], [0.898, 6.655, 9.39], [0.186, 9.459, 11.433], [10.469, 5.785, 11.655], [0.452, 9.281, 9.809], [7.012, 6.582, 7.624], [10.293, 5.694, 10.054], [3.934, 6.487, 6.246], [2.913, 8.328, 9.652], [9.583, 1.3, 7.573], [5.411, 6.386, 5.552], [4.66, 1.943, 6.526], [0.157, 7.94, 5.304], [6.974, 6.236, 6.023], [10.078, 3.033, 11.928], [3.172, 1.862, 9.88], [10.406, 7.198, 15.248], [1.915, 0.639, 7.762], [9.534, 1.0, 5.969], [1.792, 3.168, 7.891], [2.84, 7.321, 5.387], [8.152, 7.243, 8.585], [7.395, 0.229, 8.188], [2.162, 9.77, 5.501], [4.149, 7.168, 7.688], [7.429, 4.682, 5.705], [3.195, 5.057, 6.471], [1.643, 8.293, 5.884], [7.576, 1.476, 13.038], [4.818, 6.544, 10.193], [9.048, 9.944, 5.702], [7.467, 2.858, 7.618], [1.473, 8.788, 12.072], [4.977, 3.705, 10.592], [6.274, 0.578, 12.759], [4.41, 3.12, 7.615], [1.981, 0.748, 6.116], [4.653, 2.108, 10.525], [0.636, 1.686, 9.851], [5.314, 9.065, 9.04], [4.948, 1.446, 12.053], [7.337, 3.072, 6.01], [9.196, 7.953, 7.556], [1.437, 8.235, 7.481], [7.391, 7.229, 14.158], [10.236, 3.745, 14.425], [0.191, 8.52, 19.763], [2.031, 0.402, 23.268], [0.279, 6.801, 23.692], [5.542, 0.726, 17.744], [2.035, 9.649, 21.684], [0.264, 0.43, 20.276], [5.532, 9.656, 21.68], [9.031, 0.403, 23.266], [5.532, 7.129, 21.881], [8.904, 9.996, 19.573], [5.532, 0.406, 23.265], [6.409, 6.011, 14.569], [3.756, 0.587, 19.594], [5.532, 1.879, 21.875], [6.618, 9.959, 16.336], [7.283, 8.243, 22.164], [7.282, 4.36, 23.637], [5.531, 5.655, 23.269], [0.283, 2.988, 22.166], [3.783, 4.36, 23.641], [0.35, 3.233, 19.996], [7.171, 7.349, 18.442], [2.142, 4.683, 19.568], [2.104, 8.849, 17.911], [9.168, 3.762, 17.827], [8.996, 6.613, 18.233], [2.274, 9.746, 14.6], [0.282, 4.358, 23.637], [9.032, 7.124, 21.871], [2.326, 4.475, 14.877], [7.285, 6.803, 23.691], [7.241, 8.536, 20.065], [7.283, 2.993, 22.163], [2.032, 7.121, 21.878], [3.852, 5.806, 19.812], [3.781, 8.241, 22.168], [9.04, 4.843, 19.531], [7.282, 9.611, 23.639], [0.28, 9.608, 23.635], [7.335, 3.339, 19.93], [2.032, 1.872, 21.876], [2.15, 6.184, 18.081], [3.772, 8.556, 19.989], [3.78, 6.801, 23.696], [5.53, 4.644, 19.537], [9.033, 1.874, 21.876], [5.367, 3.335, 17.95], [3.757, 3.236, 19.999], [0.456, 7.243, 18.143], [3.781, 2.992, 22.166], [3.864, 7.288, 18.257], [0.149, 8.531, 16.224], [1.999, 9.927, 19.643], [2.031, 5.652, 23.269], [5.531, 4.407, 21.682], [3.781, 1.552, 23.692], [3.783, 9.61, 23.641], [3.77, 2.025, 18.115], [7.281, 1.553, 23.69], [9.029, 9.652, 21.681], [0.394, 1.289, 15.572], [5.506, 10.017, 19.54], [9.033, 4.401, 21.68], [0.282, 1.55, 23.695], [0.357, 5.762, 19.693], [1.46, 10.31, 16.342], [6.938, 8.532, 15.03], [9.032, 5.654, 23.263], [8.023, 9.218, 17.713], [0.283, 8.238, 22.163], [2.034, 4.4, 21.685], [5.505, 0.256, 14.185], [7.247, 5.826, 19.852], [3.39, 1.205, 14.023], [8.961, 7.022, 14.563], [1.239, 4.579, 12.862], [9.635, 1.653, 13.642], [7.238, 7.427, 12.536], [0.269, 1.733, 19.119], [9.354, 1.07, 18.333], [1.088, 7.052, 14.161], [2.174, 8.303, 13.538], [1.612, 0.955, 18.219], [7.457, 2.203, 17.949], [5.58, 6.127, 18.01], [4.234, 6.073, 14.691], [2.124, 2.337, 13.084], [7.657, 1.088, 16.091], [0.722, 3.845, 16.25], [2.255, 3.49, 17.882], [3.734, 7.542, 13.442], [7.219, 0.595, 19.774], [3.807, 7.261, 16.233], [3.194, 1.174, 16.253]]}, "structure_after_r2SCAN": {"cell_angstrom": [10.5, 10.5, 29.0], "elements": "O O O O Si O O Si O Si O Si O O O O O Si Si O O Si Si Si O Si O O O Si O O O Si Si O O O Si O Si O O Si O Si O O Si O O O O O Si O O O O O O Si O Si Si O O O Si O O Si O O Hf O O O O O Hf O Hf Hf O O O Hf Hf O Hf Hf O O Hf Hf O O O O O O O O O Hf O O Hf Hf O O O O O O O Hf O O O Hf Hf Hf O Hf Hf O O O Hf O O O Hf O O O Hf O Hf O Hf O O O Ce O Ce Ce O Al O O Al O Ce O Ce O O Ce O O O O O", "tags": "11101010110011101010101001111111010100000111000000000001100111001111000111221212221211212222211111112212122121221211212111211122221221122111212211111111111111111111111", "positions_angstrom": [[3.223, 5.108, 11.881], [7.541, 8.189, 9.765], [10.425, 4.113, 9.608], [5.884, 2.443, 5.576], [10.005, 2.723, 10.325], [0.564, 1.267, 5.491], [0.103, 5.885, 16.127], [8.22, 1.629, 8.376], [8.836, 6.064, 9.427], [4.078, 5.094, 10.498], [4.979, 0.571, 7.342], [3.121, 4.092, 7.759], [6.675, 9.772, 11.744], [9.194, 8.666, 11.695], [5.445, 8.531, 17.673], [8.508, 2.124, 5.337], [10.281, 0.364, 12.093], [9.2, 8.319, 5.953], [1.37, 8.145, 9.078], [8.0, 7.351, 5.347], [5.706, 1.208, 9.702], [5.835, 0.018, 8.595], [7.629, 8.481, 11.369], [1.862, 1.843, 8.853], [3.276, 1.653, 5.707], [4.313, 7.758, 9.171], [8.575, 2.107, 9.87], [3.182, 4.878, 9.164], [0.882, 6.625, 9.351], [0.085, 9.442, 11.362], [10.47, 5.757, 11.615], [0.37, 9.248, 9.75], [7.012, 6.582, 7.624], [10.275, 5.675, 10.02], [3.934, 6.487, 6.246], [2.878, 8.304, 9.664], [9.583, 1.3, 7.573], [5.411, 6.386, 5.552], [4.66, 1.943, 6.526], [0.157, 7.94, 5.304], [6.974, 6.236, 6.023], [10.018, 3.006, 11.903], [3.166, 1.87, 9.876], [10.371, 7.06, 15.022], [1.915, 0.639, 7.762], [9.534, 1.0, 5.969], [1.792, 3.168, 7.891], [2.84, 7.321, 5.387], [8.152, 7.243, 8.585], [7.395, 0.229, 8.188], [2.162, 9.77, 5.501], [4.149, 7.168, 7.688], [7.429, 4.682, 5.705], [3.195, 5.057, 6.471], [1.643, 8.293, 5.884], [7.429, 1.488, 12.938], [4.82, 6.544, 10.179], [9.048, 9.944, 5.702], [7.467, 2.858, 7.618], [1.409, 8.851, 12.003], [4.988, 3.699, 10.605], [6.19, 0.507, 12.693], [4.41, 3.12, 7.615], [1.981, 0.748, 6.116], [4.649, 2.108, 10.498], [0.642, 1.682, 9.858], [5.27, 9.085, 9.054], [4.872, 1.379, 12.007], [7.337, 3.072, 6.01], [9.196, 7.953, 7.556], [1.437, 8.235, 7.481], [7.366, 7.036, 13.959], [10.159, 3.64, 14.344], [0.109, 8.35, 19.514], [1.963, 0.212, 23.015], [0.21, 6.61, 23.439], [5.492, 0.56, 17.48], [1.966, 9.458, 21.431], [0.206, 0.256, 20.057], [5.464, 9.466, 21.427], [8.962, 0.213, 23.013], [5.463, 6.938, 21.628], [8.846, 9.815, 19.33], [5.463, 0.215, 23.011], [6.391, 5.818, 14.36], [3.709, 0.407, 19.35], [5.463, 1.688, 21.621], [6.566, 9.796, 16.086], [7.214, 8.052, 21.911], [7.214, 4.17, 23.384], [5.462, 5.465, 23.016], [0.214, 2.798, 21.913], [3.714, 4.169, 23.388], [0.282, 3.059, 19.746], [7.116, 7.174, 18.19], [2.1, 4.53, 19.347], [2.014, 8.692, 17.666], [9.137, 3.587, 17.595], [8.934, 6.426, 17.992], [2.216, 9.616, 14.482], [0.213, 4.168, 23.384], [8.964, 6.934, 21.618], [2.261, 4.394, 14.715], [7.216, 6.612, 23.438], [7.165, 8.358, 19.812], [7.214, 2.802, 21.91], [1.963, 6.931, 21.625], [3.806, 5.635, 19.561], [3.712, 8.05, 21.915], [8.975, 4.675, 19.298], [7.213, 9.42, 23.386], [0.212, 9.417, 23.382], [7.283, 3.17, 19.666], [1.963, 1.681, 21.623], [2.084, 6.014, 17.849], [3.705, 8.373, 19.722], [3.711, 6.611, 23.443], [5.485, 4.474, 19.292], [8.964, 1.684, 21.623], [5.328, 3.159, 17.713], [3.704, 3.059, 19.754], [0.394, 7.068, 17.919], [3.712, 2.801, 21.913], [3.816, 7.098, 17.976], [0.057, 8.409, 15.975], [1.947, 9.76, 19.41], [1.962, 5.461, 23.016], [5.462, 4.216, 21.429], [3.712, 1.361, 23.439], [3.714, 9.419, 23.388], [3.744, 1.859, 17.901], [7.212, 1.362, 23.436], [8.96, 9.461, 21.428], [0.289, 1.157, 15.401], [5.452, 9.828, 19.289], [8.964, 4.211, 21.427], [0.213, 1.359, 23.442], [0.298, 5.59, 19.445], [1.34, 10.165, 16.175], [6.929, 8.338, 14.83], [8.963, 5.464, 23.01], [7.968, 9.05, 17.484], [0.214, 8.047, 21.91], [1.965, 4.21, 21.432], [5.453, 0.116, 14.114], [7.184, 5.664, 19.618], [3.282, 1.033, 13.856], [8.95, 6.841, 14.306], [1.193, 4.474, 12.771], [9.467, 1.606, 13.59], [7.166, 7.284, 12.353], [0.198, 1.55, 18.901], [9.312, 0.88, 18.088], [1.094, 6.932, 13.969], [2.148, 8.213, 13.381], [1.554, 0.808, 18.005], [7.413, 2.019, 17.709], [5.534, 5.948, 17.766], [4.199, 5.957, 14.327], [2.069, 2.266, 12.967], [7.66, 0.898, 15.83], [0.697, 3.692, 16.119], [2.237, 3.342, 17.666], [3.746, 7.58, 13.227], [7.152, 0.428, 19.511], [3.743, 7.035, 15.962], [3.092, 1.09, 16.035]]}, "run_times": ["melt and quench of 2 cells with the learned potential PET-MAD, 64 runs (167 atoms): 2,063 to 5,557 s each on 4 vCPUs (AMD EPYC, Intel Xeon).", "r²SCAN relaxation, 128 runs (167 atoms): 404 to 10,695 s each on 16 vCPUs (AMD EPYC, Intel Xeon).", "HSE06 single point, 3 runs (167 atoms): 471 to 1,102 s each on 16 vCPUs (AMD EPYC, Intel Xeon)."]}